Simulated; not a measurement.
{"material": "amorphous SiO₂/largely crystalline HfO₂ with an oxide layer of Pr, at 3.6×10¹⁴ cations/cm²", "family": "thinner and thicker dipole layers between amorphous silica and largely crystalline hafnia", "design": {"dopant": "Pr", "codopant": null, "share": 50, "cations": 4}, "added_cations_1e14_per_cm2": {"Pr": 3.63}, "method": "Learned potentials made this structure. NEP89 quenched the two films, and PET-MAD relaxed them, and then, with every mass set to 25 u, melted the middle of the stack at 5000 K, held it at 3200 K for 4.5 ps, cooled it to 1400 K in 9 ps and then to 100 K, and relaxed it. r²SCAN in our DFT code at 500 eV (PAW, Γ point, dipole correction) then relaxed it for up to 12 steps, towards 0.12 eV/Å. Atoms tagged 0 stayed where the potentials put them, and those tagged 2 moved as one body. The undoped stacks' and crystalline oxides' values were calculated beforehand in our DFT code, with the same PAW files. A threshold shift is the vacuum step of a blank, which is the same stack with a layer of HfO₂, less this stack's. The learned potential is poor for open 4f shells, so it melted La in place of Pr, and only the DFT relaxation tells the two apart. There Pr is trivalent, with its 4f electrons held in the core, so their levels are left out of the gap. The blank's layer has as many cations as this one. What HSE06 adds to the blank is taken from a blank with eight. No cell was tested for whether bonds still join the silica to the hafnia.", "check_against_measurements": "At this dose the method failed its check. With La, Al and Y, mean shifts from the blank were 0.165 V off, where predicting no shift gives 0.166, though the three came out in the measured order. From the stack with no layer, which wasn't the check's zero, they were 0.05 V off. The measured values were interpolated or scaled from other doses, and the other elements and quantities are unchecked at this one. No measured shift was compared for Pr.", "limits": "There is no silicon channel, gate metal or fixed charge, and the layer was put at the interface by hand. The potentials have no explicit long-range electrostatics. PET-MAD's energies favour large dipoles more than r²SCAN's do, so it probably exaggerates differences between layers. The slab's free faces can set its gap. The melt's height is fixed by an assumed volume for each oxide, which the added thickness mostly repeats.", "note": "This is one small glass. Its step scatters from glass to glass by 0.6 to 1.2 V, depending on the layer, so only the mean of many is a prediction. A state's shares are as our DFT code divides it among the atoms, and another division would give other shares.", "caution": "Some of these results are doubtful; see the notes after them.", "zero_of_the_shifts": "The blank only adds HfO₂ to HfO₂, which should shift nothing, yet its vacuum step lies 0.21 ± 0.05 V from that of the stack with no layer, for an unknown cause. So the zero of these shifts is unsure by about that much, and those from the blank were mostly more negative than the measured ones.", "threshold_shift_of_all_cells_V": {"mean": -0.309, "standard_error": 0.072, "cells": 127, "mean_from_the_stack_with_no_layer": -0.095}, "r2SCAN": {"vacuum_step_hafnia_less_silica_eV": -0.8, "slab_gap_eV": 4.392, "highest_filled_state_shares": {"O": 0.94, "Si": 0.0, "Hf": 0.03, "Pr": 0.03}, "lowest_empty_state_shares": {"O": 0.44, "Si": 0.01, "Hf": 0.54, "Pr": 0.02}, "threshold_shift_V": -1.446, "largest_force_left_eV_per_angstrom": 0.066, "dopants": {"Pr": {"effective_coordination_number": 5.24, "oxygen_bond_angstrom": 2.374, "share_of_its_oxygens_on_Si": 0.5, "share_of_its_oxygens_on_Hf": 0.61}}, "Si_O_Si_bridges": 44, "oxygens_on_one_Si": 8, "O_O_bonds": 0}, "structure_from_the_learned_potentials": {"cell_angstrom": [10.5, 10.5, 28.0], "elements": "O O O O Si Si O Si Si Si Si O O Si O O O O Si O O O Si O O O Si Si O Si Si Si Si O O O O Si O O O Si O Si O O O O Si O O O O O O Si Si O Si O O O O O Si O O O O Si O O Hf O O O O O O O O O O O O O O Hf O Hf O Hf O O Hf O O O O O Hf Hf O Hf O O O O O Hf O Hf Hf Hf O Hf O Hf O Hf O O O O O O Hf Hf Hf O Hf O O O Hf Hf Hf O O O O Hf Hf O Pr O O Pr O O Pr O O Pr", "tags": "1110011010111111010010010010010001010111011110111000001101001110101001011121111211222112221122121211212122222221122212121212111222121121211211121111111111", "positions_angstrom": [[1.284, 2.655, 9.844], [0.42, 9.445, 18.958], [0.152, 6.118, 13.274], [1.158, 9.436, 7.253], [10.282, 9.322, 8.059], [7.792, 5.069, 11.373], [4.129, 0.408, 12.842], [3.871, 9.848, 6.568], [1.483, 5.445, 12.7], [7.702, 5.45, 6.519], [3.908, 0.175, 9.439], [4.155, 6.637, 10.824], [1.354, 4.941, 11.176], [9.633, 7.122, 12.533], [4.586, 8.353, 12.652], [9.198, 3.047, 14.351], [6.388, 6.367, 6.32], [0.538, 0.655, 11.646], [8.786, 3.986, 8.912], [4.925, 8.612, 6.398], [10.261, 4.591, 9.102], [4.45, 1.598, 8.889], [5.206, 7.167, 7.08], [8.626, 10.408, 11.341], [5.641, 7.363, 8.645], [8.546, 9.056, 5.48], [4.027, 6.831, 12.428], [4.771, 2.083, 7.376], [7.656, 3.997, 5.784], [1.21, 4.281, 9.705], [1.164, 9.407, 5.642], [3.706, 4.853, 7.976], [9.131, 0.048, 5.882], [4.894, 4.872, 9.082], [3.899, 6.18, 7.04], [8.131, 3.825, 10.375], [9.299, 10.493, 7.512], [7.715, 3.131, 13.794], [6.541, 9.859, 12.618], [4.815, 5.926, 13.517], [9.624, 7.906, 7.599], [10.134, 9.89, 11.144], [2.471, 6.72, 12.761], [7.891, 0.318, 12.754], [4.95, 9.924, 10.439], [0.422, 7.996, 5.233], [2.576, 0.413, 10.277], [6.557, 5.942, 10.822], [5.355, 6.243, 9.812], [3.931, 3.467, 7.144], [6.352, 2.299, 7.244], [4.395, 0.877, 6.332], [0.125, 0.099, 5.176], [2.744, 9.601, 5.383], [8.755, 7.617, 13.76], [1.724, 1.562, 10.977], [9.46, 7.758, 5.963], [10.402, 8.511, 12.031], [7.792, 2.586, 6.59], [8.871, 6.288, 5.743], [7.502, 4.485, 12.837], [7.385, 1.85, 12.812], [8.934, 6.242, 11.38], [8.246, 1.367, 5.6], [4.991, 9.866, 12.063], [8.867, 2.793, 7.801], [1.873, 4.271, 13.728], [2.251, 5.004, 8.674], [7.91, 5.144, 8.124], [2.654, 2.824, 13.595], [3.472, 9.816, 8.155], [10.466, 9.462, 9.637], [5.008, 4.56, 15.27], [8.09, 7.783, 17.15], [1.443, 9.492, 22.821], [5.978, 9.233, 15.675], [5.822, 4.129, 17.187], [3.123, 7.748, 17.266], [8.434, 6.023, 19.139], [6.686, 5.994, 22.824], [3.137, 9.513, 19.197], [2.532, 2.452, 12.031], [1.758, 7.742, 21.005], [9.501, 9.497, 22.772], [9.497, 6.001, 22.779], [0.44, 6.069, 18.973], [0.219, 0.135, 16.75], [5.538, 0.744, 22.393], [4.288, 4.251, 20.811], [8.13, 5.998, 21.302], [5.652, 6.199, 18.649], [4.4, 7.785, 18.778], [4.288, 0.744, 20.806], [7.014, 4.246, 21.008], [7.212, 5.872, 17.459], [7.013, 0.746, 21.008], [3.102, 5.906, 19.144], [4.244, 6.004, 22.769], [2.202, 9.411, 15.358], [3.485, 4.83, 16.724], [5.542, 4.246, 22.396], [4.377, 0.88, 18.701], [7.012, 7.746, 21.011], [4.357, 4.209, 18.664], [1.761, 0.744, 21.004], [9.54, 0.746, 20.818], [9.5, 2.496, 22.773], [6.687, 9.496, 22.824], [1.758, 4.248, 20.999], [2.876, 9.494, 21.288], [4.245, 9.497, 22.761], [9.754, 0.66, 18.638], [1.881, 9.489, 17.433], [0.295, 0.744, 22.399], [9.539, 4.248, 20.819], [5.538, 7.745, 22.397], [8.356, 9.502, 19.086], [0.296, 4.245, 22.4], [8.352, 2.466, 19.201], [0.293, 7.743, 22.403], [3.047, 0.65, 17.23], [1.442, 5.991, 22.822], [0.614, 4.574, 16.944], [1.443, 2.498, 22.816], [5.669, 2.538, 19.054], [3.184, 2.598, 19.119], [7.071, 2.516, 17.603], [2.878, 5.996, 21.291], [8.128, 9.496, 21.3], [4.245, 2.496, 22.76], [9.891, 4.243, 18.679], [6.687, 2.495, 22.82], [5.604, 9.399, 18.613], [8.405, 4.189, 17.26], [8.13, 2.495, 21.299], [9.696, 7.78, 18.658], [2.877, 2.497, 21.286], [5.726, 0.982, 17.073], [0.222, 2.411, 18.36], [9.54, 7.743, 20.818], [0.521, 7.71, 16.966], [1.816, 6.074, 17.465], [7.047, 9.698, 17.29], [4.287, 7.744, 20.808], [0.044, 9.149, 14.836], [4.12, 3.053, 14.213], [8.276, 0.851, 17.155], [6.554, 7.732, 14.145], [1.957, 1.722, 14.519], [8.776, 10.401, 14.012], [4.068, 0.37, 15.132], [6.625, 3.251, 14.997], [6.314, 6.1, 15.673], [0.247, 2.515, 15.853]]}, "structure_after_r2SCAN": {"cell_angstrom": [10.5, 10.5, 28.0], "elements": "O O O O Si Si O Si Si Si Si O O Si O O O O Si O O O Si O O O Si Si O Si Si Si Si O O O O Si O O O Si O Si O O O O Si O O O O O O Si Si O Si O O O O O Si O O O O Si O O Hf O O O O O O O O O O O O O O Hf O Hf O Hf O O Hf O O O O O Hf Hf O Hf O O O O O Hf O Hf Hf Hf O Hf O Hf O Hf O O O O O O Hf Hf Hf O Hf O O O Hf Hf Hf O O O O Hf Hf O Pr O O Pr O O Pr O O Pr", "tags": "1110011010111111010010010010010001010111011110111000001101001110101001011121111211222112221122121211212122222221122212121212111222121121211211121111111111", "positions_angstrom": [[1.282, 2.725, 9.868], [0.21, 9.711, 18.966], [0.157, 6.299, 13.282], [1.158, 9.436, 7.253], [10.282, 9.322, 8.059], [7.83, 5.147, 11.381], [4.018, 0.402, 12.852], [3.871, 9.848, 6.568], [1.456, 5.605, 12.656], [7.702, 5.45, 6.519], [3.888, 0.191, 9.438], [4.153, 6.632, 10.794], [1.283, 5.066, 11.15], [9.578, 7.25, 12.555], [4.659, 8.385, 12.589], [9.132, 3.169, 14.47], [6.388, 6.367, 6.32], [0.538, 0.751, 11.64], [8.786, 3.986, 8.912], [4.925, 8.612, 6.398], [10.256, 4.617, 9.05], [4.45, 1.598, 8.889], [5.206, 7.167, 7.08], [8.605, 10.62, 11.362], [5.641, 7.363, 8.645], [8.546, 9.056, 5.48], [4.04, 6.889, 12.383], [4.771, 2.083, 7.376], [7.656, 3.997, 5.784], [1.186, 4.34, 9.705], [1.164, 9.407, 5.642], [3.706, 4.853, 7.976], [9.131, 0.048, 5.882], [4.904, 4.869, 9.071], [3.899, 6.18, 7.04], [8.18, 3.881, 10.405], [9.299, 10.493, 7.512], [7.671, 3.296, 13.872], [6.505, 10.009, 12.606], [4.807, 5.997, 13.488], [9.624, 7.906, 7.599], [10.086, 10.021, 11.149], [2.476, 6.852, 12.701], [7.83, 0.486, 12.773], [4.931, 9.966, 10.442], [0.422, 7.996, 5.233], [2.558, 0.472, 10.262], [6.577, 5.968, 10.799], [5.366, 6.239, 9.803], [3.931, 3.467, 7.144], [6.352, 2.299, 7.244], [4.395, 0.877, 6.332], [0.125, 0.099, 5.176], [2.744, 9.601, 5.383], [8.662, 7.691, 13.775], [1.742, 1.635, 10.99], [9.46, 7.758, 5.963], [10.306, 8.666, 12.08], [7.792, 2.586, 6.59], [8.871, 6.288, 5.743], [7.555, 4.62, 12.865], [7.315, 2.015, 12.89], [8.945, 6.349, 11.376], [8.246, 1.367, 5.6], [4.96, 9.941, 12.066], [8.867, 2.793, 7.801], [1.856, 4.429, 13.678], [2.251, 5.004, 8.674], [7.91, 5.144, 8.124], [2.589, 2.962, 13.588], [3.472, 9.816, 8.155], [10.406, 9.517, 9.649], [4.877, 4.758, 15.292], [7.888, 8.063, 17.134], [1.221, 9.786, 22.831], [5.822, 9.512, 15.624], [5.636, 4.395, 17.207], [2.91, 8.013, 17.294], [8.214, 6.329, 19.16], [6.463, 6.288, 22.834], [2.931, 9.807, 19.202], [2.563, 2.546, 12.028], [1.535, 8.036, 21.014], [9.278, 9.791, 22.781], [9.275, 6.295, 22.789], [0.223, 6.354, 18.977], [0.011, 0.38, 16.746], [5.316, 1.038, 22.402], [4.065, 4.545, 20.821], [7.907, 6.291, 21.312], [5.429, 6.468, 18.664], [4.184, 8.055, 18.798], [4.065, 1.038, 20.816], [6.791, 4.54, 21.018], [7.001, 6.149, 17.492], [6.79, 1.039, 21.018], [2.88, 6.176, 19.154], [4.021, 6.298, 22.779], [2.059, 9.647, 15.39], [3.3, 5.082, 16.721], [5.319, 4.54, 22.406], [4.158, 1.172, 18.702], [6.789, 8.04, 21.02], [4.15, 4.485, 18.668], [1.538, 1.038, 21.014], [9.318, 1.04, 20.828], [9.277, 2.789, 22.783], [6.464, 9.79, 22.834], [1.536, 4.542, 21.008], [2.653, 9.787, 21.298], [4.022, 9.791, 22.771], [9.536, 0.918, 18.656], [1.695, 9.776, 17.438], [0.073, 1.038, 22.409], [9.317, 4.542, 20.829], [5.315, 8.039, 22.406], [8.135, 9.782, 19.091], [0.073, 4.539, 22.41], [8.143, 2.758, 19.208], [0.071, 8.037, 22.412], [2.819, 0.955, 17.234], [1.22, 6.284, 22.832], [0.442, 4.799, 16.998], [1.22, 2.792, 22.825], [5.459, 2.809, 19.046], [2.968, 2.886, 19.125], [6.882, 2.787, 17.6], [2.656, 6.29, 21.301], [7.905, 9.79, 21.31], [4.023, 2.79, 22.77], [9.684, 4.503, 18.689], [6.464, 2.789, 22.83], [5.39, 9.642, 18.577], [8.202, 4.486, 17.29], [7.908, 2.789, 21.308], [9.483, 8.054, 18.67], [2.654, 2.791, 21.296], [5.514, 1.244, 17.076], [0.018, 2.654, 18.404], [9.318, 8.036, 20.828], [0.299, 7.968, 16.957], [1.611, 6.335, 17.482], [6.839, 9.976, 17.277], [4.065, 8.038, 20.818], [-0.136, 9.276, 14.904], [4.027, 3.147, 14.297], [8.072, 1.12, 17.169], [6.464, 7.929, 14.178], [1.823, 1.888, 14.482], [8.659, 10.525, 14.048], [3.922, 0.574, 15.155], [6.548, 3.501, 15.042], [6.079, 6.366, 15.723], [0.24, 2.693, 15.942]]}, "notes_on_the_results": {"known_limit": "Where our DFT code holds a lanthanide's 4f shell in the core, it uses pslibrary's PAW files with an added f projector. That projector was set by agreement with VASP, so a repeat in VASP isn't wholly independent. "}, "run_times": ["melt and quench of 2 cells with the learned potential PET-MAD, 64 runs (154 atoms): 2,975 to 7,373 s each on 4 vCPUs (AMD EPYC, Intel Xeon).", "r²SCAN relaxation in our DFT code, 128 runs (154 atoms): 126 to 710 s each on 16 vCPUs (AMD EPYC, Intel Xeon).", "HSE06 single point in our DFT code, 4 runs (154 atoms): 412 to 942 s each on 16 vCPUs (AMD EPYC, Intel Xeon)."]}